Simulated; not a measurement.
{"formula": "Sr2NbWO6", "space_group": "Fm-3m", "property": "electric field gradients and quadrupole couplings", "method": {"name": "r²SCAN+U (U = 3 eV on W)", "program": "dft", "known_error": "In our tests on 74 crystals, none a known magnet or with a U, 83 quadrupole couplings lay typically 10% from the measured ones, but small ones can be far off, and in four salts with nearly degenerate d orbitals Fe's Mössbauer splittings were mostly 1.6 to 3 times too large."}, "notes": ["The gradients are for atoms at rest. Vzz is the tensor's principal value of largest size. A coupling is the size of eQVzz/h, for the isotope's tabulated quadrupole moment Q (Stone, IAEA, INDC(NDS)-0833, 2021).", "Spin–orbit coupling is left out, which can move the gradients at and beside W. In our tests it moved some heavy elements' by next to nothing, and Bi's in Bi₂Se₃ by over half.", "We haven't compared a gradient at W with measurement, so the known error doesn't cover it.", "The remaining notes are on the crystal's structure and ground state.", "The gap in r²SCAN+U may be too narrow, but a U on Mo or W can also open a gap in a crystal that is really a metal.", "The magnetic orders were compared without spin–orbit coupling, which is strong on W, and can change which is lowest.", "r²SCAN+U can choose the wrong magnetic order, or give one to a crystal that really has none."], "caution": "The crystal's structure or ground state is in some doubt; see the notes after the results.", "structure": {"cell": {"a": 8.089}, "sites": [["Sr", "8c", 0.25, 0.25, 0.25], ["Nb", "4a", 0, 0, 0], ["W", "4b", 0.5, 0.5, 0.5], ["O", "24e", 0.2448, 0, 0]], "relaxed_in": "r²SCAN+U (U = 3 eV on W)", "starting_structure": "a calculated one from the Materials Project"}, "values": {"sites": {"Sr": {"Vzz_1e21_V_per_m2": -0.026, "asymmetry": 0.0, "isotope": "87Sr", "quadrupole_coupling_size_MHz": 0.19, "highest_NQR_line_MHz": 0.032}, "Nb": {"Vzz_1e21_V_per_m2": -0.44, "asymmetry": 0.0, "isotope": "93Nb", "quadrupole_coupling_size_MHz": 3.42, "highest_NQR_line_MHz": 0.569}, "W": {"Vzz_1e21_V_per_m2": -0.38, "asymmetry": 0.0}, "O": {"Vzz_1e21_V_per_m2": 1.96, "asymmetry": 0.26, "Vzz_axis": "along ⟨100⟩ (along its bonds to Nb and W)", "isotope": "17O", "quadrupole_coupling_size_MHz": 1.21, "highest_NQR_line_MHz": 0.359}}}, "ground_state": {"method": "r²SCAN+U", "program": "dft", "energy_above_hull_meV_per_atom": 69, "magnetic_order": "antiferromagnetic"}, "notes_on_the_results": {"notes": ["By Löwdin's projections, O's p orbital along the axis of Vzz holds 1.62 electrons, and the two across it 1.69 each on average. These counts move charge from anions to cations, so they compare only between sites with like neighbours, and to about 0.03 electron. In our tests an imbalance of under 0.2 electron followed the gradient poorly.", "The gradients are those of the magnetic state, whose order, uneven filling of the orbitals or slight distortion can give a site a gradient or an asymmetry that the structure's symmetry forbids. Where it makes a site's atoms differ, the largest is given. Vzz runs from +1.80 to +1.96 at O. An NQR line leaves out the hyperfine field of that order, which would split it.", "The remaining notes are on the crystal's structure and ground state.", "The lowest calculated mixture of competing phases rests on the fitted energy of W, with which that metal's compounds are usually off by 0.1 eV for each of its atoms, and seldom by over 0.3. Alloys and other metal-rich compounds of W are left out in r²SCAN+U, and one of them might lower the mixture."]}, "run_times": {"this_property": ["r²SCAN+U single point with electric field gradients (20 atoms, 150 k-points, spin-polarised): 20 s on 16 vCPUs (AMD EPYC).", "r²SCAN+U single point (20 atoms, 150 k-points, spin-polarised): 27 s on 16 vCPUs (AMD EPYC).", "Together these used 13 vCPU-minutes."]}}